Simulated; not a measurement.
{"formula": "Ba12InGa5", "space_group": "C2/m", "property": "a calculation that gave no result", "of": {"calculation": "the analysis of the Fermi level", "settings": {"has_empty_d": true}}, "method": {"name": "the analysis of the Fermi level, for the crystal as relaxed in r²SCAN", "program": "dft"}, "caution": "The crystal's structure or ground state is in some doubt; see the notes after the results.", "structure": {"cell": {"a": 16.753, "b": 11.247, "c": 33.77, "beta": 91.9}, "sites": [["Ba", "4i", 0.0283, 0, 0.3891], ["Ba", "4i", 0.0286, 0, 0.8976], ["Ba", "4i", 0.2107, 0, 0.4853], ["Ba", "4i", 0.2129, 0, 0.9829], ["Ba", "4i", 0.263, 0, 0.2697], ["Ba", "4i", 0.3083, 0, 0.766], ["Ba", "4i", 0.4616, 0, 0.3609], ["Ba", "4i", 0.465, 0, 0.8624], ["Ba", "8j", 0.073, 0.2536, 0.2914], ["Ba", "8j", 0.0893, 0.2662, 0.041], ["Ba", "8j", 0.091, 0.2625, 0.5436], ["Ba", "8j", 0.0943, 0.2055, 0.7962], ["Ba", "8j", 0.1627, 0.315, 0.4144], ["Ba", "8j", 0.1679, 0.3243, 0.914], ["Ba", "8j", 0.1688, 0.1764, 0.1655], ["Ba", "8j", 0.1716, 0.1803, 0.6683], ["In", "4i", 0.2429, 0, 0.8704], ["In", "4i", 0.2503, 0, 0.379], ["Ga", "2a", 0, 0, 0], ["Ga", "2c", 0, 0, 0.5], ["Ga", "4i", 0.0405, 0, 0.7202], ["Ga", "4i", 0.0595, 0, 0.2272], ["Ga", "4i", 0.1641, 0, 0.0803], ["Ga", "4i", 0.1764, 0, 0.5872], ["Ga", "4i", 0.3311, 0, 0.664], ["Ga", "4i", 0.3522, 0, 0.1788], ["Ga", "4i", 0.4524, 0, 0.0277], ["Ga", "4i", 0.463, 0, 0.5303], ["Ga", "4i", 0.4652, 0, 0.236]], "relaxed_in": "r²SCAN", "starting_structure": "a calculated one from the Alexandria database"}, "ground_state": {"method": "r²SCAN", "program": "dft", "energy_above_hull_meV_per_atom": 39, "magnetic_order": "ferrimagnetic"}, "notes_on_the_results": {"notes": ["The DFT code has no result, since this run didn't finish.", "The remaining notes are on the crystal's structure and ground state.", "The crystal's relaxation began in space group Immm with 18 atoms in the primitive cell, and didn't keep that symmetry.", "DFT often gives a metal weak moments that the real one lacks, so this one's may not be real.", "Against the structure on which the magnetic orders were first compared, the lowest one's relaxation shifts atoms by up to 0.74 Å."]}, "run_times": {"this_calculation": ["r²SCAN single point with density of states, with its SCF unconverged, 2 runs (72 atoms, 48 k-points, 147-point k-mesh for the density of states, spin-polarised): 2.6 to 4.0 h each on 32 vCPUs (Intel Xeon).", "r²SCAN single point with density of states, out of memory (72 atoms, 48 k-points, 147-point k-mesh for the density of states, spin-polarised): 6 s on 32 vCPUs (Intel Xeon).", "Together these used 212 vCPU-hours."]}}